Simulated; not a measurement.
{"material": "amorphous SiO₂/largely crystalline HfO₂ with an oxide layer of 75% W and 25% Yb", "family": "dipole layers between amorphous silica and largely crystalline hafnia", "design": {"dopant": "W", "codopant": "Yb", "share": 25}, "added_cations_1e14_per_cm2": {"W": 5.44, "Yb": 1.81}, "method": "Learned potentials made this structure. NEP89 quenched the two films, and PET-MAD relaxed them, and then, with every mass set to 25 u, melted the middle of the stack at 5000 K, held it at 3200 K for 4.5 ps, cooled it to 1400 K in 9 ps and then to 100 K, and relaxed it. r²SCAN in VASP at 420 eV (PAW, Γ point, dipole correction) then relaxed it for up to 12 steps, towards 0.12 eV/Å. Atoms tagged 0 stayed where the potentials put them, and those tagged 2 moved as one body. A threshold shift is the vacuum step of a blank, which is the same stack with a layer of HfO₂, less this stack's. The learned potential is poor for open 4f shells, so it melted Lu in place of Yb, and only the DFT relaxation tells the two apart. There Yb is trivalent, with its 4f electrons held in the core, so their levels are left out of the gap. Our DFT code has no PAW file of Eu, Gd or Yb with 4f in the core, so VASP calculated these cells. The undoped ones are our DFT code's.", "check_against_measurements": "This method missed its check: for six elements, differences between mean shifts were 0.32 V off, where 0.25 was allowed and predicting no change gives 0.44. That supports a large change's direction, and not its size. The other quantities are unchecked. No measured shift was compared for W. No measured shift was compared for Yb.", "limits": "There is no silicon channel, gate metal or fixed charge, and the layer was put at the interface by hand. The potentials have no explicit long-range electrostatics. PET-MAD's energies favour large dipoles more than r²SCAN's do, so it probably exaggerates differences between layers. The slab's free faces can set its gap. The melt's height is fixed by an assumed volume for each oxide, which the added thickness mostly repeats.", "note": "This is one small glass. Its step scatters from glass to glass by 0.6 to 1.2 V, depending on the layer, so only the mean of many is a prediction. A state's shares are of its weight inside VASP's PAW spheres, and another division would give other shares.", "zero_of_the_shifts": "The blank only adds HfO₂ to HfO₂, which should shift nothing, yet its vacuum step lies 0.26 ± 0.05 V from that of the stack with no layer, for an unknown cause. So the zero of these shifts is unsure by about that much, and those from the blank were mostly more negative than the measured ones. This layer's mean shift is negative from the blank and positive from the stack with no layer, so the calculation doesn't show which way it moves a threshold.", "threshold_shift_of_all_cells_V": {"mean": -0.183, "standard_error": 0.09, "cells": 126, "mean_from_the_stack_with_no_layer": 0.083}, "r2SCAN": {"vacuum_step_hafnia_less_silica_eV": -1.678, "slab_gap_eV": 2.695, "highest_filled_state_shares": {"Si": 0.0, "O": 0.94, "Hf": 0.06, "W": 0.0, "Yb": 0.0}, "lowest_empty_state_shares": {"Si": 0.0, "O": 0.21, "Hf": 0.02, "W": 0.72, "Yb": 0.04}, "threshold_shift_V": -0.117, "largest_force_left_eV_per_angstrom": 0.31, "dopants": {"W": {"effective_coordination_number": 4.48, "oxygen_bond_angstrom": 1.835, "share_of_its_oxygens_on_Si": 0.08, "share_of_its_oxygens_on_Hf": 0.58}, "Yb": {"effective_coordination_number": 5.52, "oxygen_bond_angstrom": 2.176, "share_of_its_oxygens_on_Si": 0.17, "share_of_its_oxygens_on_Hf": 0.17}}, "Si_O_Si_bridges": 46, "oxygens_on_one_Si": 4, "O_O_bonds": 0}, "structure_from_the_learned_potentials": {"cell_angstrom": [10.5, 10.5, 30.0], "elements": "Si O O Si O O Si O O O O O O O O O O O Si Si O Si O O O O Si Si O O Si O O Si Si O Si O Si Si O O O O Si Si O O O O O O O Si Si O O O Si Si Si O O Si O O O Si O O O Si O O O O Hf O O O O Hf O O O O Hf O O O O O O Hf O Hf O O Hf O O O O Hf Hf Hf Hf Hf O Hf Hf Hf Hf O Hf Hf Hf O Hf O O O O Hf O Hf O O O O O O O O O O Hf O O Hf O Hf O O O O W O O O O W O O O Yb O O O Yb W W W O O O O O O W O O O", "tags": "00100110100011011001000010011011101100100111100001101101110010010111010111121121111211222212122221221222112121112122112211122111221212221122211211111111111111111111111111111", "positions_angstrom": [[9.808, 4.388, 5.837], [6.827, 3.411, 7.631], [9.791, 6.747, 11.882], [0.954, 9.727, 6.284], [6.502, 7.398, 5.288], [4.917, 6.671, 9.684], [2.969, 4.475, 8.985], [2.878, 5.903, 8.193], [8.69, 7.499, 9.608], [0.759, 0.532, 5.299], [5.803, 4.938, 5.84], [9.678, 7.114, 7.292], [5.398, 5.553, 12.046], [4.214, 1.099, 11.419], [9.866, 4.404, 7.452], [3.123, 8.382, 9.048], [8.773, 1.816, 11.637], [4.779, 7.23, 7.126], [6.358, 0.833, 6.272], [8.433, 0.379, 10.945], [8.28, 4.0, 5.443], [10.03, 7.358, 5.729], [0.396, 3.266, 5.344], [7.738, 0.859, 7.171], [6.346, 4.432, 9.953], [0.888, 8.255, 5.603], [6.811, 3.658, 6.034], [10.097, 7.023, 10.358], [2.521, 9.747, 11.167], [4.859, 0.7, 6.988], [0.033, 4.312, 8.905], [3.135, 7.205, 11.469], [5.965, 2.844, 11.995], [3.263, 0.778, 7.423], [5.813, 3.374, 8.856], [3.317, 4.755, 10.57], [3.914, 7.117, 8.469], [10.159, 9.804, 7.306], [5.729, 1.504, 11.083], [6.037, 6.415, 6.484], [4.265, 3.652, 8.45], [0.057, 3.491, 12.391], [5.865, 1.912, 9.521], [1.558, 3.711, 8.838], [4.201, 6.054, 11.006], [0.844, 1.93, 6.149], [7.196, 6.24, 7.642], [6.655, 10.052, 5.291], [10.175, 5.834, 5.162], [1.616, 1.599, 11.414], [0.194, 5.757, 9.564], [2.39, 1.992, 6.712], [0.809, 8.095, 10.227], [2.822, 0.749, 10.682], [7.415, 8.677, 5.686], [9.136, 9.656, 11.642], [9.561, 3.493, 9.898], [3.019, 0.913, 9.066], [9.21, 0.554, 7.818], [8.287, 7.394, 8.06], [0.977, 2.216, 12.781], [6.299, 2.237, 5.428], [8.869, 8.301, 5.041], [2.366, 8.311, 10.501], [10.222, 1.77, 7.349], [8.033, 4.397, 11.947], [6.797, 0.302, 11.234], [6.456, 4.323, 11.56], [7.6, 8.695, 7.328], [8.912, 0.458, 9.391], [2.43, 9.941, 6.952], [9.214, 3.354, 11.473], [1.123, 6.679, 19.93], [5.469, 1.916, 17.396], [2.516, 1.41, 18.953], [6.232, 8.973, 24.948], [3.759, 8.954, 15.841], [7.271, 6.466, 19.017], [2.734, 8.976, 24.949], [9.888, 10.259, 21.297], [6.429, 6.798, 16.202], [5.565, 6.558, 18.09], [0.577, 2.744, 20.635], [4.478, 6.57, 22.945], [7.493, 1.132, 19.116], [7.897, 3.988, 16.842], [4.477, 2.573, 24.521], [9.73, 6.534, 24.906], [0.98, 9.295, 23.136], [2.73, 3.721, 24.959], [2.839, 0.26, 21.347], [6.228, 1.28, 24.892], [1.929, 8.293, 14.868], [2.731, 10.41, 23.416], [0.972, 1.325, 22.936], [6.232, 10.411, 23.419], [4.476, 1.32, 22.936], [4.19, 3.537, 15.958], [9.732, 10.415, 23.422], [9.732, 8.978, 24.954], [9.712, 5.334, 21.217], [4.481, 9.293, 23.13], [7.981, 1.324, 22.94], [4.482, 7.827, 24.526], [1.03, 0.889, 20.557], [8.033, 10.111, 20.269], [0.978, 2.573, 24.526], [0.974, 4.571, 20.183], [6.225, 3.721, 24.949], [7.986, 6.22, 20.799], [1.256, 0.741, 17.432], [0.369, 8.01, 21.2], [7.983, 7.827, 24.527], [5.078, 4.703, 18.368], [6.228, 5.161, 23.425], [2.729, 5.162, 23.432], [4.371, 4.908, 20.432], [10.278, 4.421, 18.45], [0.981, 7.829, 24.531], [9.728, 1.282, 24.897], [4.953, 0.004, 18.968], [6.084, 4.742, 14.426], [2.237, 9.414, 17.323], [9.73, 5.164, 23.432], [7.984, 6.573, 22.944], [2.411, 7.749, 18.75], [2.288, 2.338, 16.624], [6.306, 10.421, 21.269], [7.981, 4.047, 23.139], [7.984, 9.296, 23.134], [6.22, 5.255, 21.264], [2.731, 6.534, 24.902], [8.924, 8.04, 20.643], [2.726, 1.279, 24.887], [0.98, 4.048, 23.144], [6.234, 6.531, 24.897], [3.704, 2.996, 18.056], [4.136, 6.854, 19.632], [4.476, 4.044, 23.134], [7.978, 2.575, 24.526], [9.728, 3.724, 24.958], [4.563, 0.94, 20.695], [4.533, 2.839, 20.115], [0.976, 6.576, 22.948], [0.145, 1.275, 13.849], [10.311, 4.831, 15.645], [5.95, 6.512, 14.512], [7.696, 0.864, 16.412], [0.857, 7.249, 17.376], [4.42, 7.48, 14.468], [10.482, 0.532, 18.861], [3.404, 2.124, 14.985], [8.475, 10.08, 14.217], [7.254, 9.244, 18.572], [3.882, 7.512, 17.22], [6.398, 2.923, 15.655], [2.585, 4.399, 18.912], [1.569, 9.072, 20.045], [2.309, 2.73, 13.654], [8.941, 8.185, 13.03], [9.666, 3.847, 16.878], [6.408, 0.249, 17.785], [9.095, 0.994, 15.005], [10.425, 10.06, 16.138], [7.077, 7.333, 13.451], [3.015, 0.348, 15.245], [8.2, 2.382, 14.405], [10.152, 2.068, 16.494], [5.019, 1.763, 14.365], [0.547, 8.316, 15.965], [2.641, 4.978, 21.375], [5.491, 9.751, 16.441], [9.747, 7.641, 15.017]]}, "structure_after_r2SCAN": {"cell_angstrom": [10.5, 10.5, 30.0], "elements": "Si O O Si O O Si O O O O O O O O O O O Si Si O Si O O O O Si Si O O Si O O Si Si O Si O Si Si O O O O Si Si O O O O O O O Si Si O O O Si Si Si O O Si O O O Si O O O Si O O O O Hf O O O O Hf O O O O Hf O O O O O O Hf O Hf O O Hf O O O O Hf Hf Hf Hf Hf O Hf Hf Hf Hf O Hf Hf Hf O Hf O O O O Hf O Hf O O O O O O O O O O Hf O O Hf O Hf O O O O W O O O O W O O O Yb O O O Yb W W W O O O O O O W O O O", "tags": "00100110100011011001000010011011101100100111100001101101110010010111010111121121111211222212122221221222112121112122112211122111221212221122211211111111111111111111111111111", "positions_angstrom": [[9.808, 4.388, 5.837], [6.827, 3.411, 7.631], [9.814, 6.728, 11.88], [0.954, 9.727, 6.284], [6.502, 7.398, 5.288], [4.921, 6.659, 9.677], [2.974, 4.478, 8.99], [2.878, 5.903, 8.193], [8.703, 7.497, 9.606], [0.759, 0.532, 5.299], [5.803, 4.938, 5.84], [9.678, 7.114, 7.292], [5.439, 5.545, 12.039], [4.27, 1.056, 11.415], [9.866, 4.404, 7.452], [3.133, 8.385, 9.056], [8.853, 1.806, 11.661], [4.779, 7.23, 7.126], [6.358, 0.833, 6.272], [8.489, 0.38, 10.959], [8.28, 4.0, 5.443], [10.03, 7.358, 5.729], [0.396, 3.266, 5.344], [7.738, 0.859, 7.171], [6.377, 4.425, 9.95], [0.888, 8.255, 5.603], [6.811, 3.658, 6.034], [10.109, 7.024, 10.353], [2.523, 9.756, 11.182], [4.859, 0.7, 6.988], [0.045, 4.318, 8.902], [3.166, 7.212, 11.479], [5.999, 2.839, 11.991], [3.263, 0.778, 7.423], [5.818, 3.376, 8.859], [3.331, 4.759, 10.576], [3.914, 7.117, 8.469], [10.159, 9.804, 7.306], [5.773, 1.496, 11.079], [6.037, 6.415, 6.484], [4.265, 3.652, 8.45], [0.126, 3.503, 12.424], [5.878, 1.912, 9.519], [1.567, 3.713, 8.83], [4.23, 6.052, 11.018], [0.844, 1.93, 6.149], [7.196, 6.24, 7.642], [6.655, 10.052, 5.291], [10.175, 5.834, 5.162], [1.712, 1.642, 11.464], [0.21, 5.768, 9.55], [2.39, 1.992, 6.712], [0.827, 8.094, 10.253], [2.861, 0.749, 10.693], [7.415, 8.677, 5.686], [9.196, 9.657, 11.661], [9.607, 3.498, 9.925], [3.028, 0.912, 9.073], [9.21, 0.554, 7.818], [8.287, 7.394, 8.06], [1.095, 2.268, 12.832], [6.299, 2.237, 5.428], [8.869, 8.301, 5.041], [2.385, 8.315, 10.513], [10.222, 1.77, 7.349], [8.075, 4.378, 11.957], [6.856, 0.309, 11.232], [6.498, 4.32, 11.558], [7.6, 8.695, 7.328], [8.933, 0.454, 9.396], [2.43, 9.941, 6.952], [9.278, 3.348, 11.502], [1.335, 6.712, 20.028], [5.698, 1.998, 17.505], [2.755, 1.44, 19.01], [6.447, 9.005, 25.012], [3.967, 9.029, 15.971], [7.427, 6.609, 19.158], [2.949, 9.008, 25.014], [10.117, 10.324, 21.368], [6.671, 6.779, 16.343], [5.747, 6.592, 18.211], [0.801, 2.78, 20.68], [4.694, 6.602, 23.01], [7.662, 1.234, 19.281], [8.121, 4.064, 16.861], [4.692, 2.604, 24.586], [9.945, 6.566, 24.971], [1.195, 9.327, 23.201], [2.945, 3.753, 25.023], [3.053, 0.303, 21.423], [6.443, 1.312, 24.957], [2.178, 8.368, 14.969], [2.946, 10.442, 23.48], [1.188, 1.357, 23.001], [6.447, 10.443, 23.484], [4.691, 1.352, 23.0], [4.38, 3.613, 16.072], [9.947, 10.446, 23.487], [9.947, 9.01, 25.018], [9.92, 5.362, 21.292], [4.696, 9.325, 23.195], [8.196, 1.356, 23.004], [4.697, 7.858, 24.59], [1.264, 0.931, 20.608], [8.255, 10.204, 20.385], [1.193, 2.604, 24.591], [1.198, 4.61, 20.264], [6.44, 3.753, 25.014], [8.205, 6.268, 20.892], [1.495, 0.798, 17.488], [0.59, 8.044, 21.278], [8.198, 7.859, 24.591], [5.303, 4.734, 18.486], [6.444, 5.193, 23.49], [2.944, 5.194, 23.496], [4.597, 4.931, 20.545], [10.507, 4.456, 18.525], [1.196, 7.861, 24.596], [9.944, 1.314, 24.961], [5.161, 0.024, 19.075], [6.16, 4.77, 14.488], [2.428, 9.439, 17.427], [9.946, 5.196, 23.497], [8.199, 6.605, 23.009], [2.613, 7.781, 18.847], [2.45, 2.471, 16.735], [6.508, 10.454, 21.359], [8.196, 4.079, 23.204], [8.2, 9.327, 23.198], [6.444, 5.289, 21.357], [2.946, 6.566, 24.967], [9.154, 8.079, 20.773], [2.941, 1.311, 24.952], [1.195, 4.08, 23.209], [6.449, 6.563, 24.961], [3.921, 3.058, 18.158], [4.323, 6.854, 19.732], [4.691, 4.076, 23.198], [8.194, 2.607, 24.591], [9.943, 3.756, 25.023], [4.775, 0.98, 20.793], [4.726, 2.87, 20.219], [1.192, 6.607, 23.013], [0.29, 1.308, 13.906], [10.61, 4.876, 15.701], [6.143, 6.55, 14.653], [7.933, 0.903, 16.538], [1.086, 7.265, 17.476], [4.642, 7.566, 14.615], [10.736, 0.571, 18.916], [3.541, 2.226, 15.089], [8.653, 10.088, 14.314], [7.536, 9.352, 18.687], [4.12, 7.598, 17.342], [6.584, 2.988, 15.734], [2.805, 4.442, 19.01], [1.793, 9.099, 20.14], [2.427, 2.786, 13.719], [9.126, 8.219, 13.101], [9.904, 3.903, 16.929], [6.614, 0.322, 17.914], [9.264, 1.02, 15.104], [10.647, 10.11, 16.219], [7.295, 7.322, 13.568], [3.161, 0.452, 15.456], [8.345, 2.4, 14.472], [10.367, 2.115, 16.565], [5.158, 1.832, 14.464], [0.78, 8.359, 16.063], [2.855, 4.986, 21.457], [5.695, 9.834, 16.547], [10.003, 7.671, 15.077]]}, "run_times": ["melt and quench of 2 cells with the learned potential PET-MAD, 64 runs (173 atoms): 2,274 to 6,916 s each on 4 vCPUs (AMD EPYC, Intel Xeon).", "r²SCAN relaxation in VASP, 128 runs (173 atoms): 1,358 to 14,206 s each on 16 vCPUs (AMD EPYC, Intel Xeon).", "HSE06 single point in VASP, 4 runs (173 atoms): 2,264 to 3,886 s each on 16 vCPUs (AMD EPYC, Intel Xeon)."]}